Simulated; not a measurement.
{"formula": "C6H8MnN2O4S", "space_group": "Cmcm", "property": "phonon spectrum", "method": {"name": "harmonic phonons by finite displacements in r²SCAN+rVV10", "program": "Our DFT code for the forces and phonopy 4.13 for the interpolation, with our own scripts for the force constants and sums", "known_error": "In our tests of r²SCAN, 11 of 136 crystals with a measured structure had an imaginary mode, and in 7 crystals whose lowest mode was at 20i to 73i cm⁻¹, VASP's lay within 9 cm⁻¹ of it."}, "notes": ["The force constants are from frozen waves at 8 distinct wavevectors, on a superlattice that is at least 9 Å across.", "Its magnetic state has less symmetry than its space group, as has any distortion that comes with it, which can split modes, and where it makes two kinds of one named point, the softer is listed.", "The LO–TO splitting is from Born charges and ε∞ found by perturbation theory in our DFT code with PBEsol+U, on the crystal as relaxed in PBEsol+U, with a U of 3.9 eV on Mn, so the longitudinal modes and the highest frequency are less sure than the rest.", "The optical frequencies at Γ are without the shift of the longitudinal modes.", "The zone's boundary is listed only where a wave doubles the cell.", "The dispersion's lines are in the reciprocal axes of the conventional cell, and run from Γ up to the wave that doubles the primitive cell. A point with * is interpolated, which is least sure for the lowest branches, and can make a real mode imaginary. At ζ = 0 the longitudinal modes have their shift for that direction. On a superlattice under 10 Å across, a low mode with * can be off by half or more, as one was in our test of HfVGe. The moments make some equivalent directions unlike. Each line is only one of those, and its indices don't say which. Only the lowest and the highest modes are listed, and … stands for the rest.", "A negative frequency is an imaginary one.", "Wavevectors q are in the reciprocal axes of the conventional cell.", "The remaining notes are on the crystal's structure and ground state.", "Without a U, the gap in r²SCAN+rVV10 of a compound with moments on an open d shell can be several times too narrow.", "r²SCAN+rVV10 can choose the wrong magnetic order, or give one to a crystal that really has none."], "caution": "Some of these results are doubtful; see the notes after them.", "structure": {"cell": {"a": 6.567, "b": 7.29, "c": 16.529}, "sites": [["N", "8f", 0, 0.2129, 0.1422], ["H", "16h", 0.1259, 0.2936, 0.1472], ["H", "16h", 0.1746, 0.4015, 0.5618], ["Mn", "4c", 0, 0.0282, 0.25], ["C", "8f", 0, 0.109, 0.0692], ["C", "16h", 0.1834, 0.054, 0.0346], ["O", "8f", 0, 0.242, 0.6779], ["O", "8g", 0.1804, 0.5143, 0.25], ["S", "4c", 0, 0.637, 0.25]], "relaxed_in": "r²SCAN+rVV10", "starting_structure": "a measured one from the Crystallography Open Database"}, "values": {"has_imaginary_modes": true, "most_imaginary_frequency_cm-1": -49, "most_imaginary_at": "q = (1, 0, 0)", "highest_frequency_cm-1": 3517, "optical_frequencies_at_gamma_cm-1": [18, 49, 63, 68, 69, 73, 75, 77, 109, 115, 124, 128, 128, 130, 142, 146, 154, 155, 163, 174, 175, 194, 196, 263, 275, 298, 310, 316, 330, 340, 343, 394, 400, 406, 411, 422, 422, 442, 447, 481, 482, 486, 489, 542, 547, 573, 574, 581, 588, 618, 624, 638, 642, 642, 649, 658, 663, 738, 739, 759, 768, 837, 837, 853, 854, 863, 864, 962, 962, 971, 972, 983, 983, 989, 1034, 1035, 1044, 1049, 1057, 1073, 1077, 1092, 1101, 1106, 1106, 1107, 1136, 1141, 1147, 1150, 1151, 1207, 1207, 1250, 1254, 1263, 1265, 1355, 1357, 1389, 1390, 1482, 1484, 1541, 1548, 1610, 1610, 1613, 1614, 1631, 1631, 1656, 1656, 3158, 3158, 3163, 3163, 3169, 3169, 3177, 3177, 3429, 3430, 3430, 3431, 3510, 3510, 3510, 3511], "highest_longitudinal_frequency_at_gamma_cm-1": 3517, "frequencies_at_zone_boundary_cm-1": {"q = (1, 0, 0)": [-49, 37, 66, 68, 71, 72, 75, 77, 81, 96, 99, 103, 107, 110, 110, 114, 117, 126, 129, 133, 152, 155, 174, 185, 195, 201, 263, 270, 308, 313, 318, 322, 338, 341, 403, 405, 407, 408, 430, 436, 441, 441, 484, 485, 492, 499, 554, 557, 578, 578, 579, 580, 614, 618, 630, 638, 643, 643, 660, 664, 739, 740, 761, 768, 837, 837, 841, 845, 852, 854, 951, 956, 964, 964, 981, 981, 992, 1006, 1011, 1022, 1048, 1049, 1059, 1071, 1084, 1103, 1104, 1108, 1140, 1149, 1156, 1158, 1168, 1173, 1205, 1207, 1252, 1258, 1273, 1276, 1355, 1356, 1388, 1390, 1487, 1489, 1546, 1548, 1614, 1614, 1629, 1630, 1634, 1635, 1654, 1655, 3158, 3158, 3162, 3162, 3169, 3169, 3177, 3177, 3430, 3431, 3432, 3434, 3509, 3509, 3510, 3510], "q = (1, 0, 1/2)": [-30, -30, 69, 69, 71, 71, 78, 78, 84, 84, 102, 102, 110, 110, 116, 116, 117, 117, 131, 131, 154, 154, 178, 178, 199, 199, 266, 266, 310, 310, 321, 321, 340, 340, 404, 404, 408, 408, 433, 433, 441, 441, 484, 484, 496, 496, 556, 556, 578, 578, 579, 579, 616, 616, 634, 634, 643, 643, 663, 663, 739, 739, 765, 765, 837, 837, 843, 843, 853, 853, 953, 953, 964, 964, 981, 981, 998, 998, 1018, 1018, 1049, 1049, 1064, 1064, 1097, 1097, 1104, 1104, 1146, 1146, 1157, 1157, 1170, 1170, 1206, 1206, 1254, 1254, 1274, 1274, 1356, 1356, 1389, 1389, 1488, 1488, 1547, 1547, 1614, 1614, 1629, 1629, 1634, 1634, 1655, 1655, 3158, 3158, 3162, 3162, 3169, 3169, 3177, 3177, 3430, 3430, 3433, 3433, 3509, 3509, 3510, 3510], "q = (0, 0, 1/2)": [14, 14, 23, 23, 49, 49, 67, 67, 73, 73, 94, 94, 126, 126, 129, 129, 142, 142, 150, 150, 161, 161, 174, 174, 196, 196, 269, 269, 302, 302, 325, 325, 343, 343, 396, 396, 409, 409, 422, 422, 445, 445, 481, 481, 487, 487, 546, 546, 573, 573, 588, 588, 620, 620, 642, 642, 643, 643, 661, 661, 739, 739, 766, 766, 837, 837, 854, 854, 864, 864, 962, 962, 971, 971, 983, 983, 1030, 1030, 1040, 1040, 1056, 1056, 1075, 1075, 1097, 1097, 1106, 1106, 1135, 1135, 1144, 1144, 1151, 1151, 1207, 1207, 1254, 1254, 1264, 1264, 1356, 1356, 1389, 1389, 1483, 1483, 1548, 1548, 1610, 1610, 1613, 1613, 1631, 1631, 1656, 1656, 3158, 3158, 3163, 3163, 3169, 3169, 3177, 3177, 3430, 3430, 3431, 3431, 3510, 3510, 3511, 3511], "q = (1/2, 1/2, 0)": [62, 69, 69, 70, 73, 74, 87, 88, 94, 96, 100, 102, 115, 123, 131, 131, 141, 144, 149, 152, 154, 168, 178, 181, 212, 213, 257, 261, 272, 278, 319, 323, 338, 349, 407, 408, 414, 416, 435, 438, 438, 442, 485, 485, 486, 491, 538, 541, 571, 571, 589, 590, 627, 629, 641, 644, 651, 653, 664, 667, 735, 737, 759, 765, 842, 845, 849, 851, 852, 855, 949, 950, 972, 975, 984, 984, 997, 1008, 1008, 1020, 1033, 1034, 1069, 1079, 1088, 1105, 1106, 1110, 1141, 1143, 1145, 1164, 1176, 1179, 1184, 1187, 1248, 1253, 1266, 1269, 1366, 1367, 1389, 1391, 1490, 1491, 1536, 1539, 1608, 1609, 1617, 1618, 1633, 1634, 1647, 1648, 3156, 3156, 3165, 3165, 3170, 3170, 3176, 3176, 3429, 3430, 3430, 3432, 3510, 3511, 3512, 3513], "q = (1/2, 1/2, 1/2)": [65, 65, 70, 70, 74, 74, 87, 87, 94, 94, 100, 100, 119, 119, 131, 131, 142, 142, 150, 150, 161, 161, 180, 180, 213, 213, 260, 260, 274, 274, 322, 322, 343, 343, 408, 408, 415, 415, 438, 438, 439, 439, 485, 485, 488, 488, 539, 539, 571, 571, 590, 590, 628, 628, 643, 643, 652, 652, 666, 666, 736, 736, 762, 762, 843, 843, 850, 850, 854, 854, 949, 949, 974, 974, 984, 984, 1000, 1000, 1016, 1016, 1034, 1034, 1072, 1072, 1099, 1099, 1107, 1107, 1141, 1141, 1156, 1156, 1178, 1178, 1185, 1185, 1250, 1250, 1268, 1268, 1367, 1367, 1390, 1390, 1490, 1490, 1538, 1538, 1608, 1608, 1617, 1617, 1634, 1634, 1647, 1647, 3156, 3156, 3165, 3165, 3170, 3170, 3176, 3176, 3429, 3429, 3431, 3431, 3510, 3510, 3512, 3512]}, "dispersion_cm-1": {"(ζ, 0, 0)": {"ζ = 0": [0, 0, 0, 18, 49, 63, 68, 69, 75, 77, 83, 109, 115, 124, 128, 128, 130, "…", 3431, 3510, 3510, 3510, 3517], "ζ = 1/2*": [38, 50, 62, 67, 80, 84, 95, 95, 97, 101, 103, 107, 110, 113, 116, "…", 3432, 3510, 3511, 3512, 3514], "ζ = 1": [-49, 37, 66, 68, 71, 72, 75, 77, 81, 96, 99, 103, 107, 110, 110, "…", 3434, 3509, 3509, 3510, 3510]}, "(0, ζ, 0)": {"ζ = 0": [0, 0, 0, 18, 49, 63, 68, 69, 73, 75, 77, 110, 115, 124, 128, 128, 130, "…", 3434, 3510, 3510, 3510, 3511], "ζ = 1/2*": [18, 49, 50, 52, 57, 62, 81, 90, 92, 97, 99, 106, 110, 115, 121, "…", 3434, 3509, 3510, 3510, 3510], "ζ = 1": [-49, 37, 66, 68, 71, 72, 75, 77, 81, 96, 99, 103, 107, 110, 110, "…", 3434, 3509, 3509, 3510, 3510]}, "(0, 0, ζ)": {"ζ = 0": [0, 0, 0, 18, 49, 63, 68, 69, 73, 75, 77, 109, 124, 128, 128, 130, 132, "…", 3431, 3510, 3510, 3510, 3511], "ζ = 1/4*": [8, 12, 17, 19, 44, 63, 64, 70, 71, 76, 82, 104, 124, 126, 128, "…", 3431, 3510, 3510, 3510, 3511], "ζ = 1/2": [14, 14, 23, 23, 49, 49, 67, 67, 73, 73, 94, 94, 126, 126, 129, 129, 142, 142, 150, 150, 161, 161, 174, 174, 196, 196, 269, 269, 302, 302, "…", 3177, 3177, 3429, 3429, 3431, 3431, 3510, 3510, 3511, 3511]}}, "density_of_states": {"bin_width_cm-1": 200, "percent_of_modes": [19, 7, 13, 9, 10, 14, 7, 3, 6, 0, 0, 0, 0, 0, 0, 6, 0, 6], "percent_imaginary": 0.1}, "mean_frequency_cm-1": null, "zero_point_energy_meV_per_atom": null, "vibrational_entropy_J_per_K_mol_atoms": null, "isochoric_heat_capacity_J_per_K_mol_atoms": null}, "ground_state": {"method": "r²SCAN+rVV10", "program": "our DFT code", "energy_above_hull_meV_per_atom": 147, "magnetic_order": "antiferromagnetic"}, "notes_on_the_results": {"notes": ["There are imaginary modes at 2 of the 8 wavevectors that were calculated. The lowest calculated mode is 49i cm⁻¹ at the zone-boundary point q = (1, 0, 0). It has 53% of its kinetic energy on O, 21% on N, 15% on C and 11% on H. H moves furthest. So the crystal would distort at 0 K, unless zero-point motion prevents it. Heat can make such a structure stable, which harmonic phonons can't show.", "The sums over the modes don't count as values, since they need every mode to be real. With every imaginary mode, which is 0.1% of all, taken as a real one of the same size, the sums over the zone give a mean frequency of 1045 cm⁻¹, a zero-point energy of 194.4 meV per atom, and at 298 K an entropy of 11.3 and a heat capacity of 10.5 J/(K·mol of atoms). The lowest gap in the spectrum runs from 236 to 250 cm⁻¹.", "The forces are those of its calculated antiferromagnetic order at 0 K."]}, "run_times": {"this_property": ["Our DFT code, r²SCAN+rVV10 single point, 308 runs (spin-polarised): from 17 s (88 atoms, 32 k-points) to 2.7 min (176 atoms, 16 k-points) on 16 vCPUs, summing to 5.3 h.", "Our DFT code, PBEsol+U single point, 2 runs (88 atoms, spin-polarised): 12 s (12 k-points) and 36 s (56 k-points) on 16 vCPUs (AMD EPYC).", "Our DFT code, PBEsol+U relaxation (88 atoms, 12 k-points, spin-polarised, 12 steps): 47 s on 16 vCPUs (AMD EPYC).", "Our DFT code, PBEsol+U single point with band energies, 3 runs (88 atoms, 56 k-points, spin-polarised): from 38 s (bands at 33 k-points) to 75 s (bands at 42 k-points) on 16 vCPUs (AMD EPYC), summing to 2.7 min.", "Our DFT code, PBEsol+U DFPT permittivity and Born charges with their ground state (88 atoms, 12 k-points, further k-points of its own for the field's response, spin-polarised): 88 s on 16 vCPUs (AMD EPYC).", "phonopy, phonon spectrum and thermal properties from given force constants (44 atoms): 18 s on 4 vCPUs (AMD EPYC).", "phonopy, phonon density of states from given force constants (44 atoms): 6 s on 4 vCPUs (AMD EPYC).", "phonopy, phonon dispersion from given force constants (44 atoms): 2 s on 4 vCPUs (AMD EPYC).", "Together these used 86 vCPU-hours."]}}